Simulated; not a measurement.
{"formula": "Dy2O3", "space_group": "P-3m1", "property": "point defect", "of": {"defect": "Zr on Dy's site"}, "method": {"name": "HSE06 supercell at one k-point, with the atoms held where r²SCAN left them after a search in PBEsol, and corrected for its size", "program": "VASP 6.6.1, with our DFT code for the band gap and the permittivities, and pydefect 0.10.1 for the correction", "known_error": "Twenty donors' levels were 0.13 eV from measured ones on average, but the eight deeper than 0.1 eV were 0.3 off and the worst 1.2."}, "notes": ["Charges from +1 to −1 were calculated, in a supercell of 70 atoms whose images lie 9.7 Å apart. There, at one mean-value k-point, away from Γ, VASP relaxed nine defect structures with PBEsol, and then, with r²SCAN, the best at each charge that the defect held. A relaxation stops, often at its first step in the second functional, once it is predicted to gain under 4 meV more in the first or 8 meV in the second, and that gain is counted. One that runs out of steps may have up to 50 meV left. The size correction (after Kumagai and Oba) uses a static permittivity of 18.4 to 18.8 by axis.", "Where Zr has a partly filled d or f shell, its levels are less sure, since its structures and spins are r²SCAN's, and a hybrid too can misplace such a shell.", "Only the nearest neighbours are listed, so longer bonds may be left out.", "The remaining notes are on the crystal's structure and ground state.", "Dy is calculated as trivalent, with its 4f electrons held in the core, so their moment and levels are left out. Its PAW file is pslibrary's, regenerated with an added f projector that was set by agreement with VASP.", "The gap in r²SCAN is usually too narrow, but the 4f levels that are left out, above all Pr's and Tb's, can really lie inside a wide gap, and make the real one narrower still."], "caution": "Some of these results are doubtful; see the notes after them.", "structure": {"cell": {"a": 3.656, "c": 5.808}, "sites": [["Dy", "2d", "1/3", "2/3", 0.2491], ["O", "1a", 0, 0, 0], ["O", "2d", "1/3", "2/3", 0.6459]], "relaxed_in": "r²SCAN", "starting_structure": "a calculated one from the Open Quantum Materials Database"}, "values": {"host_band_gap_eV": 5.75, "stable_charges": [1, 0, -1], "transition_levels": [{"charges": "+1/0", "above_valence_band_eV": 5.08, "below_conduction_band_eV": 0.67}, {"charges": "0/-1", "above_valence_band_eV": 5.18, "below_conduction_band_eV": 0.57}]}, "ground_state": {"method": "r²SCAN", "program": "our DFT code", "energy_above_hull_meV_per_atom": 44, "magnetic_order_without_4f_moments": "none"}, "notes_on_the_results": {"notes": ["VASP then ran HSE06 on four of the defect's structures and on the perfect cell, with the atoms held. Those are the states that were stable in r²SCAN or might become so, and the hybrid hasn't tested any other charge. The valence-band top is the perfect cell's highest level, moved by r²SCAN's step from its k-point to the true top, and the gap of 5.7 eV is HSE06's by our DFT code. The 4f electrons of Dy are held in the core, so any band edge, level or trapping that they would bring is left out.", "As the Fermi level rises through the gap, the defect's charge goes from +1 to 0, then −1. (+1/0) lies 5.08 eV above the valence-band top and 0.67 eV below the conduction-band bottom. (0/−1) lies 5.18 eV above the valence-band top and 0.57 eV below the conduction-band bottom.", "Counting from the valence-band top, the study from r²SCAN's energies, in the same gap, has (+1/0) at 4.71 eV; (0/−1) unsettled at 5.51 eV. That study's energy at a charge of 0 isn't plain r²SCAN's, whose self-interaction tends to spread a carrier. The trapped electron's energy is taken from its orbital, as calculated in the same structure without that carrier. Not all of that study's levels are settled.", "At a charge of +1, it has 7 O at 2.07 to 2.46 Å, where Dy had 7 O at 2.20 to 2.56 Å. At a charge of 0, with one unpaired electron and 61% of the atoms' spin on one Zr, it has 6 O at 2.08 to 2.73 Å, where Dy had 7 O at 2.20 to 2.56 Å (of which 1 O is now 2.82 Å away). At a charge of −1, it has 5 O at 2.05 to 2.24 Å, where Dy had 7 O at 2.20 to 2.56 Å (of which 2 O are now 2.91 to 2.96 Å away), and lies 0.4 Å off the site.", "With self-interaction taken out, the study in r²SCAN traps an electron 1.04 eV from the conduction-band bottom, at a charge of 0. Methods can differ by half an eV or more on such a carrier, even on one structure.", "The charge 0 is stable by only 0.05 eV, which is within this method's error, so it may not be stable at all. HSE06 often makes so wide a gap too narrow, by a few tenths of an eV or, in the widest, by over 2 eV, so levels may lie further from one edge or both than is given, and one just inside the true gap may be missed.", "The remaining notes are on the crystal's structure and ground state.", "The crystal lies 44 meV per atom above another structure of this formula, one from the Materials Project in space group Ia-3."]}, "run_times": {"this_property": ["Our DFT code, r²SCAN single point (5 atoms, 196 k-points): 5 s on 4 vCPUs (AMD EPYC).", "Our DFT code, HSE06 single point with band energies (5 atoms, 100 k-points, bands at 3 k-points): 19 s on 16 vCPUs (AMD EPYC).", "Our DFT code, r²SCAN single point with band energies (5 atoms, 320 k-points, bands at 4 k-points): 5 s on 4 vCPUs (AMD EPYC).", "Our DFT code, r²SCAN DFPT Γ-point phonons, permittivity and Born charges with their ground state (5 atoms, 196 k-points, 256-point k-mesh for the field's response in a reduced basis, 864-point k-mesh for the sum of the electric susceptibility): 90 s on 4 vCPUs (AMD EPYC).", "pydefect, finite-size charge corrections, 16 runs: 2 to 4 s each on 4 vCPUs, summing to 44 s.", "Its runs, timed or not, include those on the perfect crystal, and the semilocal search for the defect's structures."]}}